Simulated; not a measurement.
{"series": "Hf0.5Zr0.5O2 with 2 X on cation sites and 1 anion vacancy, in a cell of 32 formula units, as a (111) film at -3% strain", "what_changes": "the element X", "about": "These values are gathered from the members' own records, and the series may have further members that aren't given here. A pair of members is compared in the methods that have both. The methods disagree on it if two put it in opposite orders, each by more than any stated margin, and it's otherwise too close to tell if one is within that margin. Signs are counted likewise. A percentage is null where the mean size is within the margin. Agreement between methods doesn't show that they're right.", "quantities": [{"quantity": "the tetragonal (P4₂/nmc) phase's energy over that of the polar phase in the film's named orientation, in meV per formula unit"}, {"quantity": "the best-oriented polar phase's energy over that of the polar phase in the film's named orientation, in meV per formula unit"}, {"quantity": "the polar phase's gap, in eV", "methods_and_checks": ["DFT, from structures that the learned potential PET-MAD proposed. Each semilocal functional has its own relaxations, and any other method is a single point on those of r²SCAN+rVV10. A film is a bulk cell, strained from its own composition's stress-free polar phase. The gap counts a defect's level. The nearest checks against measurements follow. The HSE06 gap, against a film of Hf0.5Zr0.5O2: 6% too high on 1 value (mark 10%). This met our marks."], "agreement": {"margin": 0.03, "all methods": {"on_each_pair's_order": {"agree": 5, "disagree": 0, "too_close_to_tell": 1}}, "r²SCAN against r²SCAN+rVV10": {"on_each_pair's_order": {"agree": 5, "disagree": 0, "too_close_to_tell": 1}, "mean_difference": 0.0875, "mean_absolute_difference_as_percent_of_the_mean_size": 2.3}, "PBEsol against r²SCAN+rVV10": {"on_each_pair's_order": {"agree": 5, "disagree": 0, "too_close_to_tell": 1}, "mean_difference": -0.412, "mean_absolute_difference_as_percent_of_the_mean_size": 10.6}, "LDA against r²SCAN+rVV10": {"on_each_pair's_order": {"agree": 5, "disagree": 0, "too_close_to_tell": 1}, "mean_difference": -0.45, "mean_absolute_difference_as_percent_of_the_mean_size": 11.6}, "HSE06 against r²SCAN+rVV10": {"on_each_pair's_order": {"agree": 5, "disagree": 0, "too_close_to_tell": 1}, "mean_difference": 1.11, "mean_absolute_difference_as_percent_of_the_mean_size": 28.6}}}, {"quantity": "the barrier to uniform reversal by the tetragonal structure, in meV per formula unit"}, {"quantity": "the barrier to uniform reversal across the cation planes, in meV per formula unit"}, {"quantity": "the barrier on the lowest free path found, in meV per formula unit"}, {"quantity": "the polarisation that reverses by the tetragonal structure, in μC/cm²", "methods_and_checks": ["DFT, from structures that the learned potential PET-MAD proposed. Each semilocal functional has its own relaxations, and any other method is a single point on those of r²SCAN+rVV10. A film is a bulk cell, strained from its own composition's stress-free polar phase. The nearest checks against measurements follow, for r²SCAN+rVV10. The polarisation by the tetragonal route, against spontaneous ones inferred from Y-doped HfO2 films: 12% off on 3 values (mark 20%). This met our marks. That polarisation, against √3 times the remanent one of (111) HfO2 films with Ce, Y or Zr: 2.1 times as large on 5 values (mark 20%); the changes are 46% off; 2 of 2 go the right way. This missed our marks. A remanent value counts only the part of a film that is polar and switches."], "agreement": {"margin": 0.3, "all methods": {"on_each_pair's_order": {"agree": 2, "disagree": 0, "too_close_to_tell": 1}}, "r²SCAN against r²SCAN+rVV10": {"on_each_pair's_order": {"agree": 2, "disagree": 0, "too_close_to_tell": 1}, "mean_difference": -1.87, "mean_absolute_difference_as_percent_of_the_mean_size": 3.5}, "PBEsol against r²SCAN+rVV10": {"on_each_pair's_order": {"agree": 2, "disagree": 0, "too_close_to_tell": 1}, "mean_difference": 0.0333, "mean_absolute_difference_as_percent_of_the_mean_size": 0.4}, "LDA against r²SCAN+rVV10": {"on_each_pair's_order": {"agree": 2, "disagree": 0, "too_close_to_tell": 1}, "mean_difference": 1.53, "mean_absolute_difference_as_percent_of_the_mean_size": 2.9}}}, {"quantity": "the polarisation that reverses across the cation planes, in μC/cm²", "methods_and_checks": ["DFT, from structures that the learned potential PET-MAD proposed. Each semilocal functional has its own relaxations, and any other method is a single point on those of r²SCAN+rVV10. A film is a bulk cell, strained from its own composition's stress-free polar phase. The nearest checks against measurements follow, for r²SCAN+rVV10. The polarisation by the tetragonal route, against spontaneous ones inferred from Y-doped HfO2 films: 12% off on 3 values (mark 20%). This met our marks. That polarisation, against √3 times the remanent one of (111) HfO2 films with Ce, Y or Zr: 2.1 times as large on 5 values (mark 20%); the changes are 46% off; 2 of 2 go the right way. This missed our marks. A remanent value counts only the part of a film that is polar and switches."], "agreement": {"margin": 0.3, "all methods": {"on_each_pair's_order": {"agree": 5, "disagree": 0, "too_close_to_tell": 1}}, "r²SCAN against r²SCAN+rVV10": {"on_each_pair's_order": {"agree": 5, "disagree": 0, "too_close_to_tell": 1}, "mean_difference": 1.78, "mean_absolute_difference_as_percent_of_the_mean_size": 2.7}, "PBEsol against r²SCAN+rVV10": {"on_each_pair's_order": {"agree": 5, "disagree": 0, "too_close_to_tell": 1}, "mean_difference": 0.8}, "LDA against r²SCAN+rVV10": {"on_each_pair's_order": {"agree": 2, "disagree": 0, "too_close_to_tell": 1}, "mean_difference": 0.967}}}]}